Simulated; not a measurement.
{"formula": "Li4NCl", "space_group": "R-3m", "property": "Seebeck coefficient against doping and temperature", "of": {"carriers": "holes"}, "method": {"name": "Boltzmann equation at a constant relaxation time, on r²SCAN's bands with spin–orbit coupling", "program": "The DFT code and BoltzTraP2 26.3.1", "known_error": "In our only tests with gaps over 1 eV in r²SCAN, on three oxides and TiCoSb, whose gaps reach 2.2 eV, it fell short of all 14 measured coefficients, typically by a third."}, "notes": ["BoltzTraP2 interpolated the bands from 202 k-points that symmetry leaves distinct, and misses further points near the edges by about 1 meV.", "Each mass is that of one parabolic band with as many holes and the same conductivity or Seebeck coefficient.", "While one sign of carrier conducts, the coefficient depends on how the relaxation time changes with energy, and not on its length. The second set of values has scattering in proportion to the density of states, which in doped crystals missed measurements by more, nearly always falling short, and sometimes had the wrong sign.", "The highest power factor is sought among the dopings of 10¹⁷ to 10²¹ per cm³ that give the coefficient the carriers' own sign, and leave the Fermi level within 0.5 eV of the gap.", "Doping only moves the Fermi level in the static crystal's bands, which is crude at 10²¹ per cm³. Phonon drag and polarons are left out, and whether the crystal can be so doped or so heated isn't calculated.", "The remaining notes are on the crystal's structure and ground state.", "The gap in r²SCAN is typically 20 to 30% too narrow, by our tests."], "caution": "Some of these results are doubtful; see the notes after them.", "structure": {"cell": {"a": 3.625, "c": 19.713}, "sites": [["Li", "6c", 0, 0, 0.0966], ["Li", "6c", 0, 0, 0.3443], ["N", "3a", 0, 0, 0], ["Cl", "3b", 0, 0, 0.5]], "relaxed_in": "r²SCAN", "starting_structure": "a calculated one from the Materials Project"}, "values": {"net_doping_per_cm3": [1e+18, 1e+19, 1e+20, 1e+21], "seebeck_coefficient_microvolt_per_K": {"300 K": [664, 466, 269, 83], "600 K": [727, 528, 330, 136], "900 K": [762, 564, 366, 169]}, "seebeck_coefficient_with_scattering_by_density_of_states_microvolt_per_K": {"300 K": [638, 440, 249, 77], "600 K": [712, 514, 317, 125], "900 K": [747, 549, 350, 154]}, "seebeck_coefficient_by_axis_microvolt_per_K": {"a": {"300 K": [664, 466, 269, 83], "600 K": [727, 528, 330, 135], "900 K": [762, 564, 366, 169]}, "c": {"300 K": [581, 383, 188, 66], "600 K": [690, 492, 300, 158], "900 K": [795, 598, 404, 245]}}, "conductivity_over_relaxation_time_1e18_per_ohm_m_s": {"300 K": [0.019, 0.19, 1.9, 18], "600 K": [0.018, 0.18, 1.8, 17], "900 K": [0.017, 0.17, 1.7, 16]}, "conductivity_over_relaxation_time_by_axis_1e18_per_ohm_m_s": {"a": {"300 K": [0.028, 0.28, 2.8, 27], "600 K": [0.027, 0.27, 2.7, 26], "900 K": [0.026, 0.26, 2.6, 25]}, "c": {"300 K": [0.00019, 0.0019, 0.017, 0.07], "600 K": [0.00011, 0.0011, 0.01, 0.082], "900 K": [0.0001, 0.001, 0.01, 0.1]}}, "fermi_level_below_the_valence_band_top_eV": {"300 K": [-0.14, -0.08, -0.01, 0.09], "600 K": [-0.32, -0.2, -0.08, 0.08], "900 K": [-0.52, -0.34, -0.16, 0.05]}, "conductivity_mass_in_electron_masses": {"300 K": [1.5, 1.5, 1.5, 1.6], "600 K": [1.6, 1.6, 1.6, 1.6], "900 K": [1.6, 1.6, 1.7, 1.7]}, "seebeck_mass_in_electron_masses": {"300 K": [3.8, 3.8, 3.7, 2.9], "600 K": [3.0, 3.0, 3.0, 2.6], "900 K": [2.7, 2.7, 2.7, 2.4]}, "highest_power_factor_over_relaxation_time_1e10_W_per_m_K2_s": {"300 K": 17, "600 K": 33, "900 K": 47}, "doping_at_that_power_factor_per_cm3": {"300 K": 3e+20, "600 K": 7e+20, "900 K": 1e+21}, "seebeck_coefficient_at_that_power_factor_microvolt_per_K": {"300 K": 166, "600 K": 170, "900 K": 173}, "gap_of_these_bands_eV": 2.26}, "ground_state": {"method": "r²SCAN", "program": "dft", "energy_above_hull_meV_per_atom": 0, "magnetic_order": "none"}, "notes_on_the_results": {"notes": ["The bands have a gap of 2.26 eV, against a gap of 2.27 eV without spin–orbit coupling.", "Within 0.3 eV of their top, the valence bands have maxima at Γ (one valley, shared by 2 bands).", "The values without an axis are for grains of all orientations side by side. It can conduct under 5% as well along c as it does at best, so the coefficient there is of little use."]}, "run_times": {"this_property": ["r²SCAN+SOC single point with band energies, 3 runs (6 atoms, 196 k-points): from 4 s (bands at 58 k-points) to 8 s (bands at 119 k-points) on 16 vCPUs (AMD EPYC), summing to 17 s.", "BoltzTraP2, band interpolation and Boltzmann transport (6 atoms, 3 bands, 202 irreducible k-points): 6 s on 4 vCPUs (AMD EPYC).", "BoltzTraP2, band interpolation and search for valleys (6 atoms, 3 bands, 202 irreducible k-points): 5 s on 4 vCPUs (AMD EPYC).", "Together these used 5.3 vCPU-minutes."]}}